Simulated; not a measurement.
{"formula": "GaAs", "space_group": "F-43m", "property": "point defect", "of": {"defect": "Bi on As's site"}, "method": {"name": "DD-RSH-CAM supercell at one k-point, with the atoms relaxed from where r²SCAN left them after a search in PBEsol, and corrected for its size, with r²SCAN's changes of energy in a larger supercell of 128 atoms", "program": "VASP 6.6.1, with our DFT code for the band gap and the permittivities, and pydefect 0.10.1 for the correction", "known_error": "This sort of defect wasn't checked systematically, but donors' levels deeper than 0.1 eV were 0.4 eV from measured ones on average, and anion vacancies' 0.2 eV; those tests had no larger supercell and no relaxation in the hybrid. This method failed a later check on impurities of many sorts, though it would have passed without the cases in Ge. It missed 6 of 24 measured levels, and we allowed at most a fifth. With each missed one put at a band edge, it was off by 19% of the gap on average, and a guess of mid-gap by 28%. That leaves out 82 more, which it hadn't settled or hadn't been run for. Of the 17 in hosts other than Ge it missed 3, and was off by 14%, against that guess's 25%."}, "notes": ["Spin–orbit coupling is left out, and could move a level in the 6p shell of Bi by half an eV or more, though hardly one in its 6s shell.", "An electron that might trap itself beside it wasn't sought. Only the nearest neighbours are listed, so longer bonds may be left out."], "caution": "Some of these results are doubtful; see the notes after them.", "values": {"host_band_gap_eV": 1.53, "stable_charges": [0], "further_charges_may_be_stable": true, "transition_levels": []}, "structure": {"cell": {"a": 5.666}, "sites": [["Ga", "4a", 0, 0, 0], ["As", "4c", 0.25, 0.25, 0.25]], "relaxed_in": "r²SCAN", "starting_structure": "a measured one from the Crystallography Open Database"}, "ground_state": {"method": "r²SCAN", "program": "our DFT code", "energy_above_hull_meV_per_atom": 0, "magnetic_order": "none"}, "notes_on_the_results": {"notes": ["Charges from +2 to −2 were calculated, in a supercell of 54 atoms whose images lie 12.0 Å apart. There, at one mean-value k-point, away from Γ, VASP relaxed 13 defect structures with PBEsol, and then, with r²SCAN, the best at each charge that the defect held. A relaxation stops, often at its first step in the second functional, once it is predicted to gain under 4 meV more in the first or 8 meV in the second, and that gain is counted. One that runs out of steps may have up to 50 meV left. The size correction (after Kumagai and Oba) uses a static permittivity of 13.6.", "VASP then relaxed the perfect cell and three of the defect's structures in DD-RSH-CAM, on the same lattice. The perfect cell's atoms hardly moved. The valence-band top is the perfect cell's highest level, moved by r²SCAN's step from its k-point to the true top, and the gap of 1.5 eV is DD-RSH-CAM's by our DFT code. DD-RSH-CAM's share of exact exchange falls from 100% at short range to 9% at long range, which is the inverse of the crystal's electronic permittivity, and is half way between at 0.4 Å.", "A carrier is widely spread in the hybrid. In so small a cell its exchange with itself and the size correction then make its level too deep, so that isn't settled.", "A charge of +1 isn't counted, since its last carriers are probably the band's own, which only so small a cell holds near the defect.", "With r²SCAN, VASP also relaxed the states that are stable or nearly so in a larger supercell, of 128 atoms whose images lie 16.0 Å apart, and corrected them likewise. That changed their energies by −0.06 eV at +1 and −0.05 eV at 0. DD-RSH-CAM wasn't run in that cell, and its energies at those charges are given the same changes.", "As the Fermi level rises through the gap, the defect's charge seems to go from +1 to 0. (+1/0) isn't settled, and came out 0.10 eV above the valence-band top and 1.43 eV below the conduction-band bottom. No negative state was found to be stable in the gap.", "Counting from the valence-band top, the study from r²SCAN's energies, in HSE06's gap of 1.4 eV, has no level in the gap.", "At a charge of 0, it has 4 Ga at 2.62 Å, where As had 4 Ga at 2.45 Å. At a charge of +1, with one unpaired electron, it has 4 Ga at 2.63 to 2.68 Å, where As had 4 Ga at 2.45 Å.", "The defect's own relaxation in DD-RSH-CAM gained 0.01 eV at +2, 0.01 eV at +1 and 0.00 eV at 0. At a charge of +1 a carrier has a wide orbital, which in so small a cell gains up to 0.15 eV too much by exchange with itself, so it may be bound that much less.", "The remaining notes are on the crystal's structure and ground state.", "At its size, the gap in r²SCAN is typically 20 to 40% too narrow, by our tests, and can be under half the real one."]}, "run_times": {"this_property": ["Our DFT code, r²SCAN DFPT permittivity and Born charges with their ground state (2 atoms, 8×8×8 k-mesh, 8×8×8 k-mesh for the density and further k-points of its own for the field's response): 8 s on 4 vCPUs (Intel Xeon).", "Our DFT code, RPA@r²SCAN dielectric matrix at one q-point with its ground state (2 atoms, 2×2×2 k-mesh, 408 empty bands, 150 eV screening cutoff): 3 s on 4 vCPUs (Intel Xeon).", "Our DFT code, DD-RSH-CAM single point (2 atoms, 7×7×7 k-mesh): 7 s on 16 vCPUs (Intel Xeon).", "Our DFT code, DD-RSH-CAM's screened stand-in single point with band energies (2 atoms, 7×7×7 k-mesh, bands at 1 k-point): 9 s on 16 vCPUs (Intel Xeon).", "Our DFT code, r²SCAN single point (2 atoms, 6×6×6 k-mesh): 3 s on 4 vCPUs (AMD EPYC).", "Our DFT code, HSE06 single point with band energies (2 atoms, 7×7×7 k-mesh, bands at 1 k-point): 8 s on 16 vCPUs (AMD EPYC).", "Our DFT code, r²SCAN single point with band energies (2 atoms, 7×7×7 k-mesh, bands at 4 k-points): 4 s on 4 vCPUs (AMD EPYC).", "Our DFT code, r²SCAN DFPT Γ-point phonons, permittivity and Born charges with their ground state (2 atoms, 8×8×8 k-mesh, 8×8×8 k-mesh for the density and further k-points of its own for the field's response): 16 s on 4 vCPUs (Intel Xeon).", "pydefect, finite-size charge corrections, 17 runs: 2 to 3 s each on 4 vCPUs (AMD EPYC), summing to 48 s.", "Its runs, timed or not, include those on the perfect crystal, and the semilocal search for the defect's structures."]}}